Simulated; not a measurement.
{"formula": "LiBa2Fe2N3", "space_group": "C2/c", "property": "magnetic ordering temperature, exchange couplings and magnons", "method": {"name": "r²SCAN linear response, with a classical Monte Carlo", "program": "The DFT code and UppASD 6.0.2", "known_error": "On insulators it came within a fifth of the measured ordering temperature for 10 of 16 in our first test, but within a quarter for only 3 of 11 in a second, where it gave 0.5 to 5 times the measured one."}, "notes": ["The spins are turned slightly, with all the electrons free to relax, and the energy is mapped on E = −Σ J e·e over pairs of unit vectors, so a positive J favours parallel spins.", "The magnons are from linear spin-wave theory without anisotropy.", "The response is on a k-mesh of 125 points, with 172 empty bands and a smearing of 0.05 eV.", "The Curie–Weiss temperature is much rougher than an ordering temperature, and can have the wrong sign where couplings compete.", "A coupling's neighbours are the number of such pairs that an atom of its first site has, on average.", "With the same couplings, quantum spins S would have mean-field and Curie–Weiss temperatures (S + 1)/S times as large as these classical ones.", "For Cr, Mn, Fe and Ni, r²SCAN's couplings are about 1.1 to 1.7 times too strong (judging by Alaei et al., arXiv:2504.15764). Classical spins order too low, which partly hides that in the temperature.", "The remaining notes are on the crystal's structure and ground state.", "r²SCAN can choose the wrong magnetic order, or give one to a crystal that really has none."], "caution": "Some of these results are doubtful; see the notes after them.", "values": {"neel_temperature_K": null, "mean_field_temperature_K": 1560, "curie_weiss_temperature_K": -1470, "model_keeps_the_order": true, "magnon_bandwidth_meV": 270, "fastest_magnon_speed_km_per_s": 110, "slowest_magnon_speed_km_per_s": 12, "mean_spins_with_what_they_induce_μB": {"Fe": 2.93}, "chief_couplings": [{"pair": "Fe–Fe", "distance_Å": 2.43, "neighbours": 1, "spins": "opposed", "J_meV": -254.7}, {"pair": "Fe–Fe", "distance_Å": 2.74, "neighbours": 1, "spins": "opposed", "J_meV": -124.8}, {"pair": "Fe–Fe", "distance_Å": 5.04, "neighbours": 2, "spins": "parallel", "J_meV": 6.6}, {"pair": "Fe–Fe", "distance_Å": 5.11, "neighbours": 1, "spins": "opposed", "J_meV": -3.3}, {"pair": "Fe–Fe", "distance_Å": 7.18, "neighbours": 1, "spins": "opposed", "J_meV": -2.0}]}, "structure": {"cell": {"a": 6.877, "b": 11.785, "c": 6.779, "beta": 92.52}, "sites": [["Li", "4e", 0, 0.187, 0.25], ["Ba", "8f", 0.2461, 0.0689, 0.9018], ["Fe", "8f", 0.1347, 0.294, 0.6069], ["N", "4e", 0, 0.5991, 0.25], ["N", "8f", 0.1368, 0.1449, 0.5017]], "relaxed_in": "r²SCAN", "starting_structure": "a calculated one from the Materials Project"}, "ground_state": {"method": "r²SCAN", "program": "dft", "energy_above_hull_meV_per_atom": 0, "magnetic_order": "antiferromagnetic"}, "notes_on_the_results": {"notes": ["In this calculation it is an insulator.", "All of one atom's couplings add up to: Fe +402 meV. In such a sum each counts as positive where it favours this order. The model fades them out between 7 and 14 Å, and each sum is of the faded ones, though the chief couplings are given whole. In the model, parallel spins lie 391 meV per spin above this order, with the structure held.", "In the model this order is stable against every small turn, so no spiral, canting or other order lies lower.", "In a classical Monte Carlo (UppASD) it orders at 184 K, against 1560 K in mean field. Its couplings of over a twentieth of the strongest join the spins only into chains. The Monte Carlo's figure then rests on what little holds the order together, and on the shape of the sample that was simulated, so it isn't given as a value. Whether and where the real crystal orders would also depend on quantum fluctuations and on the anisotropy, which is left out.", "The remaining notes are on the crystal's structure and ground state.", "Without a U, the gap in r²SCAN of a compound with moments on an open d shell can be several times too narrow."]}, "run_times": {"this_property": ["r²SCAN single point (16 atoms, 60 k-points, spin-polarised, light settings): 25 s on 4 vCPUs (AMD EPYC).", "r²SCAN single point with exchange couplings (16 atoms, 5×5×5 k-mesh, spin-polarised): 8.7 min on 16 vCPUs (AMD EPYC).", "UppASD, classical Heisenberg Monte Carlo temperature scan with the model's ground state and spin waves (4 spins and 356 couplings per cell, supercells of some thousands of spins): 22 s on 16 vCPUs (AMD EPYC).", "Together these used 2.4 vCPU-hours."]}}